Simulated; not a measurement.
{"formula": "Mo3Se2S4", "space_group": "P-6m2", "property": "band gap", "method": {"name": "HSE06, without phonons or spin–orbit coupling, but for the values that name the coupling", "program": "dft", "known_error": "In our tests on 150 semiconductors to which it gave 1 to 4 eV, HSE06 missed the measured gap by 0.3 eV on average, and was up to about 1 eV too narrow in ionic ones."}, "structure": {"cell": {"a": 3.214, "c": 19.584}, "sites": [["Mo", "1a", 0, 0, 0], ["Mo", "2h", "1/3", "2/3", 0.3269], ["Se", "2h", "1/3", "2/3", 0.0863], ["S", "2g", 0, 0, 0.2481], ["S", "2g", 0, 0, 0.4057]], "relaxed_in": "r²SCAN+rVV10", "starting_structure": "a calculated one from the Alexandria database"}, "values": {"band_gap_eV": 1.21, "gap_type": "direct", "valence_top_at": "H", "conduction_bottom_at": "H", "least_direct_gap_eV": 1.21, "band_gap_with_spin_orbit_eV": 1.19}, "ground_state": {"method": "r²SCAN+rVV10", "program": "dft", "energy_above_hull_meV_per_atom": 20, "band_gap_eV": 0.86, "magnetic_order": "none"}, "notes_on_the_results": {"notes": ["The valence bands are as high at A, to within 0.01 eV.", "The conduction bands are as low at K, to within 0.01 eV.", "The gap with spin–orbit coupling is HSE06's, less the 0.02 eV that the coupling takes from the gap in r²SCAN on this structure.", "In r²SCAN the coupling makes the gap direct."]}, "run_times": {"this_property": ["HSE06 single point with band energies (9 atoms, 162 k-points, bands at 2 k-points): 56 s on 16 vCPUs (AMD EPYC).", "HSE06 single point (9 atoms, 162 k-points): 24 s on 16 vCPUs (AMD EPYC).", "r²SCAN single point, 2 runs (9 atoms): 6 s (98 k-points) and 11 s (288 k-points) on 4 vCPUs (AMD EPYC).", "r²SCAN single point with band energies, 3 runs (9 atoms, 200 k-points): from 11 s (bands at 27 k-points) to 22 s (bands at 91 k-points) on 4 vCPUs (AMD EPYC), summing to 45 s.", "r²SCAN+SOC single point with band energies (9 atoms, 162 k-points, with a search for the band edges over many further k-points): 18 s on 16 vCPUs (AMD EPYC).", "Together these used 30 vCPU-minutes.", "Of these, the runs added for a study of the band edges with spin–orbit coupling (methods run: r²SCAN, r²SCAN+SOC) used 8.9 vCPU-minutes.", "A calculation may also rest on runs that weren't added for it."]}}